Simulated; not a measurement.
{"formula": "Ca2ScSbO6", "space_group": "P2_1/c", "property": "point defect", "of": {"defect": "Li on Ca's site"}, "method": {"name": "DD-RSH-CAM supercell at one k-point, with the atoms held where r²SCAN left them after a search in PBEsol, and corrected for its size", "program": "VASP 6.6.1, with our DFT code for the band gap and the permittivities, and pydefect 0.10.1 for the correction", "known_error": "Four deep acceptors' levels were 0.4 to 1.2 eV deeper than measured."}, "notes": ["Charges from +3 to −1 were calculated, in a supercell of 80 atoms whose images lie 11.0 Å apart. There, at one mean-value k-point, away from Γ, VASP relaxed 16 defect structures with PBEsol, and then, with r²SCAN, the best at each charge that the defect held. A relaxation stops, often at its first step in the second functional, once it is predicted to gain under 4 meV more in the first or 8 meV in the second, and that gain is counted. One that runs out of steps may have up to 50 meV left. The size correction (after Kumagai and Oba) uses a static permittivity of 16 to 21 by axis.", "VASP then ran DD-RSH-CAM on four of the defect's structures and on the perfect cell, with the atoms held. Those are the states that were stable in r²SCAN or might become so, and the hybrid hasn't tested any other charge. The valence-band top is the perfect cell's highest level, moved by r²SCAN's step from its k-point to the true top, and the gap of 7.5 eV is DD-RSH-CAM's by our DFT code. These values leave out spin–orbit coupling, which hardly changes the ground state's gap. DD-RSH-CAM's share of exact exchange falls from 100% at short range to 26% at long range, which is the inverse of the crystal's electronic permittivity, and is half way between at 0.3 Å.", "This Li has no valence electron left to give once the defect's charge is −1, so at +1 the further holes are on the host's atoms. Only the nearest neighbours are listed, so longer bonds may be left out.", "The remaining notes are on the crystal's structure and ground state.", "The gap in r²SCAN is typically 20 to 30% too narrow, by our tests."], "caution": "Some of these results are doubtful; see the notes after them.", "structure": {"cell": {"a": 5.49, "b": 5.643, "c": 9.582, "beta": 124.96}, "sites": [["Ca", "4e", 0.2624, 0.05, 0.7497], ["Sc", "2a", 0, 0, 0], ["Sb", "2d", 0.5, 0, 0.5], ["O", "4e", 0.1615, 0.0329, 0.2574], ["O", "4e", 0.2583, 0.6974, 0.049], ["O", "4e", 0.3582, 0.211, 0.0519]], "relaxed_in": "r²SCAN", "starting_structure": "a calculated one from the Materials Project"}, "values": {"host_band_gap_eV": 7.49, "stable_charges": [1, 0, -1], "further_charges_may_be_stable": true, "transition_levels": [{"charges": "+1/0", "above_valence_band_eV": 1.23, "below_conduction_band_eV": 6.26}, {"charges": "0/-1", "above_valence_band_eV": 2.03, "below_conduction_band_eV": 5.46}]}, "ground_state": {"method": "r²SCAN", "program": "our DFT code", "energy_above_hull_meV_per_atom": 0, "magnetic_order": "none"}, "notes_on_the_results": {"notes": ["As the Fermi level rises through the gap, the defect's charge goes from +1 to 0, then −1. (+1/0) lies 1.23 eV above the valence-band top and 6.26 eV below the conduction-band bottom. (0/−1) lies 2.03 eV above the valence-band top and 5.46 eV below the conduction-band bottom.", "Counting from the valence-band top, the study from r²SCAN's energies, in HSE06's gap of 5.8 eV, has (0/−1) at 1.14 eV. That puts (0/−1) 4.64 eV below HSE06's conduction-band bottom. That study's energy at a charge of 0 isn't plain r²SCAN's, whose self-interaction tends to spread a carrier. The trapped hole's energy is taken from its orbital, as calculated in the same structure without that carrier.", "At a charge of −1, it has 3 O at 2.06 Å, where Ca had 8 O at 2.34 to 2.78 Å (of which 5 O are now 3.11 to 3.34 Å away), and lies 0.7 Å off the site. At a charge of 0, with one unpaired electron and 84% of the atoms' spin on one O, it has 3 O at 2.03 to 2.06 Å, where Ca had 8 O at 2.34 to 2.78 Å (of which 5 O are now 3.14 to 3.36 Å away), and lies 0.8 Å off the site. At a charge of +1, it has 4 O at 1.98 to 2.81 Å, where Ca had 8 O at 2.34 to 2.78 Å (of which 4 O are now 2.86 to 3.24 Å away), and lies 0.6 Å off the site, and one O atom has moved 1.2 Å off its site, and two O have formed a bond of 1.54 Å.", "At a charge of 0, DD-RSH-CAM leaves a force of 1.3 eV/Å, net of any in the perfect cell, on an atom, so that state might gain up to some tenths of an eV by relaxing. With self-interaction taken out, the study in r²SCAN traps a hole 1.14 eV from the valence-band top, at a charge of 0. Methods can differ by half an eV or more on such a carrier, even on one structure.", "No starting structure put a second hole into the first one's distortion, so a state with two may lie lower than any here, which would deepen its level or add one.", "In the study in r²SCAN, the last hole at a charge of +1 is bound hardly more deeply, if at all, than one that traps itself in the perfect crystal, which gains 0.64 eV with its self-interaction avoided. So it may belong or pass to the host, and that charge may not be stable. In our tests on nine oxides of Zn, Cd or main-group metals, DD-RSH-CAM's gap was always wider than the measured one, by 0.7 eV on average. So this gap may be too wide, and levels may lie nearer one edge or both than is given."]}, "run_times": {"this_property": ["Our DFT code, r²SCAN DFPT permittivity and Born charges with their ground state (20 atoms, 36 k-points, further k-points of its own for the field's response): 17 s on 16 vCPUs (AMD EPYC).", "Our DFT code, RPA@r²SCAN dielectric matrix at one q-point with its ground state (20 atoms, 2 k-points, 1,015 empty bands, 150 eV screening cutoff): 20 s on 16 vCPUs (AMD EPYC).", "Our DFT code, DD-RSH-CAM single point (20 atoms, 24 k-points): 61 s on 16 vCPUs (AMD EPYC).", "Our DFT code, DD-RSH-CAM's screened stand-in single point with band energies (20 atoms, 24 k-points, bands at 1 k-point): 73 s on 16 vCPUs (AMD EPYC).", "Our DFT code, r²SCAN single point (20 atoms, 36 k-points): 13 s on 4 vCPUs (AMD EPYC).", "Our DFT code, HSE06 single point with band energies (20 atoms, 24 k-points, bands at 1 k-point): 56 s on 16 vCPUs (AMD EPYC).", "Our DFT code, r²SCAN single point with band energies (20 atoms, 72 k-points, bands at 4 k-points): 20 s on 4 vCPUs (AMD EPYC).", "Our DFT code, r²SCAN DFPT Γ-point phonons, permittivity and Born charges with their ground state (20 atoms, 36 k-points, further k-points of its own for the field's response): 42 s on 16 vCPUs (AMD EPYC).", "pydefect, finite-size charge corrections, 29 runs: 2 to 4 s each on 4 vCPUs, summing to 66 s.", "Its runs, timed or not, include those on the perfect crystal, and the semilocal search for the defect's structures."]}}